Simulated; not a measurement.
{"formula": "Sr2Au3Sb", "space_group": "Fmmm", "property": "Mössbauer parameters", "of": {"nucleus": "121Sb"}, "method": {"name": "r²SCAN", "program": "dft", "known_error": "In our tests its isomer shifts missed 16 measured ones by 0.5 mm/s on average, and its quadrupole couplings missed 83 measured ones of various elements, three of them Sb's, by 10% in the median."}, "notes": ["The parameters are for atoms at rest. Velocities are for the γ ray of 37.13 keV. The coupling is eQVzz, for the ground level's tabulated quadrupole moment Q of −543 mb (Stone, IAEA, INDC(NDS)-0833, 2021).", "The isomer shift is against InSb, from the density at the nucleus by a straight line that is fitted to the measured shifts of 16 sites. In our tests that line put InSb itself at +0.47 mm/s, and not at zero. How well it ranks similar crystals hasn't been tested.", "Spin–orbit coupling is left out, which can move the gradients at and beside Au and Sb. In our tests it moved some heavy elements' by next to nothing, and Bi's in Bi₂Se₃ by over half."], "values": {"sites": {"Sb": {"isomer_shift_mm_per_s": 0.53, "quadrupole_coupling_mm_per_s": 7.65, "Vzz_1e21_V_per_m2": -17.5, "asymmetry": 0.03, "Vzz_axis": "along a"}}}, "structure": {"cell": {"a": 8.211, "b": 9.533, "c": 16.496}, "sites": [["Sr", "8f", 0.25, 0.25, 0.25], ["Sr", "8g", 0.2352, 0, 0], ["Au", "8i", 0, 0, 0.1676], ["Au", "16m", 0, 0.2492, 0.0833], ["Sb", "8i", 0, 0, 0.336]], "relaxed_in": "r²SCAN", "starting_structure": "a calculated one from the Alexandria database"}, "ground_state": {"method": "r²SCAN", "program": "dft", "energy_above_hull_meV_per_atom": 43, "magnetic_order": "none"}, "notes_on_the_results": {"notes": ["By Löwdin's projections, Sb's valence shell holds 1.57 s and 3.90 p electrons, of which the p orbital along the axis of Vzz holds 1.41 electrons, and the two across it 1.24 each on average. These counts move charge from anions to cations, so they compare only between sites with like neighbours, and to about 0.03 electron. In our tests an imbalance of under 0.2 electron followed the gradient poorly. In a few test crystals an s electron was worth about −19 mm/s of shift, and a p electron +1."]}, "run_times": {"this_property": ["r²SCAN single point with electric field gradients (12 atoms, 600 k-points): 14 s on 16 vCPUs (AMD EPYC).", "r²SCAN single point with electric field gradients (12 atoms, 252 k-points): 23 s on 4 vCPUs (AMD EPYC).", "r²SCAN single point (12 atoms, 252 k-points): 38 s on 4 vCPUs (AMD EPYC).", "Together these used 7.8 vCPU-minutes."]}}